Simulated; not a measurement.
{"formula": "C6H6CoNO3P", "space_group": "P-1", "property": "Bader charges", "method": {"name": "r²SCAN+rVV10, with Bader's analysis of the density", "program": "our DFT code", "known_error": "In our tests on over 100 crystals, our DFT code's and VASP's mean charges of an element differed by 0.01 e in the median, and by about 0.3 e at most, in perchlorates, where our DFT code's match a calculation with all the electrons."}, "notes": ["Sites are numbered by element in the order of the structure's list, and are given only where an element's atoms differ by 0.05 e or more.", "A Bader charge is not an oxidation state: in a salt it's usually smaller, and in an alloy it also counts how the atoms share the space.", "Our own script averages the atoms' charges, and gives any maximum of the density on a bond between two like atoms of a non-metal or metalloid to those atoms.", "The remaining notes are on the crystal's structure and ground state.", "Without a U, the gap in r²SCAN+rVV10 of a compound with moments on an open d shell can be several times too narrow.", "r²SCAN+rVV10 can choose the wrong magnetic order, or give one to a crystal that really has none."], "structure": {"cell": {"a": 5.015, "b": 8.492, "c": 8.586, "alpha": 75.67, "beta": 86.26, "gamma": 84.32}, "sites": [["N", "2i", 0.1079, 0.3551, 0.2767], ["H", "2i", 0.2056, 0.6949, 0.5545], ["H", "2i", 0.194, 0.0951, 0.9861], ["H", "2i", 0.2023, 0.712, 0.0118], ["H", "2i", 0.4048, 0.4255, 0.1051], ["H", "2i", 0.4315, 0.4133, 0.6301], ["H", "2i", 0.4844, 0.1605, 0.868], ["Co", "2i", 0.2848, 0.1287, 0.3442], ["C", "2i", 0.1217, 0.6006, 0.6493], ["C", "2i", 0.1074, 0.6268, 0.1105], ["C", "2i", 0.1339, 0.3269, 0.8161], ["C", "2i", 0.2197, 0.468, 0.1599], ["C", "2i", 0.2463, 0.4446, 0.692], ["C", "2i", 0.2668, 0.1584, 0.8664], ["P", "2i", 0.2188, 0.037, 0.725], ["O", "2i", 0.0823, 0.9743, 0.2799], ["O", "2i", 0.3438, 0.1283, 0.5647], ["O", "2i", 0.3759, 0.8701, 0.7839]], "relaxed_in": "r²SCAN+rVV10", "starting_structure": "a measured one from the Crystallography Open Database"}, "values": {"mean_charges_e": {"N": -1.35, "H": 0.09, "Co": 1.37, "C": 0.06, "P": 3.66, "O": -1.51}, "charges_of_unlike_sites_e": {"C1": 0.51, "C2": -0.03, "C3": -0.01, "C4": 0.51, "C5": -0.02, "C6": -0.64}, "mean_basin_volumes_Å3": {"N": 13.5, "H": 6.1, "Co": 11.2, "C": 10.2, "P": 3.4, "O": 16.6}}, "ground_state": {"method": "r²SCAN+rVV10", "program": "our DFT code", "energy_above_hull_meV_per_atom": 157, "magnetic_order": "antiferromagnetic"}, "run_times": {"this_property": ["Our DFT code, r²SCAN+rVV10 single point with Bader charges (36 atoms, 120 k-points, spin-polarised): 2.2 min on 16 vCPUs (AMD EPYC)."]}}